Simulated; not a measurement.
{"formula": "Y3O4Br", "space_group": "Cmcm", "property": "point defect", "of": {"defect": "interstitial Br"}, "method": {"name": "r²SCAN supercell at one k-point, searched from several starting structures in PBEsol, corrected for its size, and set against HSE06's band edges", "program": "VASP 6.6.1, with our DFT code for the band edges and the permittivity, and pydefect 0.10.1 for the correction", "known_error": "This sort of defect wasn't checked systematically, but donors' levels deeper than 0.1 eV were 0.4 eV from measured ones on average, and anion vacancies' 0.6 eV, and localised holes were up to 0.8 eV too deep; formation energies were 0.5 eV off for Schottky and Frenkel pairs, nearly all in halides, and a like calculation of neutral oxygen vacancies was 0.8 eV off."}, "notes": ["Charges from +1 to −1 were calculated, in a supercell of 80 atoms whose images lie 11.6 Å apart. There, at one mean-value k-point, away from Γ, VASP relaxed twelve defect structures with PBEsol, and then, with r²SCAN, the best at each charge that the defect held. A relaxation stops, often at its first step in the second functional, once it is predicted to gain under 4 meV more in the first or 8 meV in the second, and that gain is counted. One that runs out of steps may have up to 50 meV left. The size correction (after Kumagai and Oba) uses a static permittivity of 9.4 to 15.0 by axis.", "The remaining notes are on the crystal's structure and ground state.", "The gap in r²SCAN is typically 20 to 30% too narrow, by our tests."], "caution": "Some of these results are doubtful; see the notes after them.", "values": {"host_band_gap_eV": 5.77, "stable_charges": [1, 0, -1], "transition_levels": [{"charges": "+1/0", "above_valence_band_eV": null, "below_conduction_band_eV": null}, {"charges": "0/-1", "above_valence_band_eV": 2.4, "below_conduction_band_eV": 3.37, "kind": "hole localised at the defect"}], "formation_energy_with_fermi_level_at_valence_band_top_eV": {"+1": 0.59, "0": 2.65, "-1": 5.05}, "formation_energy_with_fermi_level_in_mid_gap_eV": 2.16, "growth_for_these_energies": {"favours_the_defect": "most", "chemical_potentials_from_elements_at_0_K_eV": {"Br": -1.08}, "in_equilibrium_with": ["Br₂ gas at 1000 K and 1 bar"]}, "opposite_growth": {"chemical_potentials_from_elements_at_0_K_eV": {"Br": -3.24}, "in_equilibrium_with": ["elemental Y", "solid Y₂O₃ from the Materials Project", "solid YOBr from the Materials Project"], "adds_to_formation_energy_eV": 2.16}, "unpaired_electrons": {"+1": 0, "0": 1, "-1": 0}, "capture_of_a_carrier": {"charge_before": 0, "captures": "electron", "zero_phonon_line_eV": 3.37, "relaxation_energy_eV": 1.2, "mean_phonon_energy_meV": 44, "huang_rhys_factor": 27.1, "classical_barrier_to_nonradiative_capture_eV": 0.99, "emission_peak_if_radiative_eV": 2.18, "emission_width_at_300_K_eV": 0.65}}, "structure": {"cell": {"a": 4.064, "b": 11.721, "c": 11.616}, "sites": [["Y", "4c", 0, 0.3819, 0.25], ["Y", "8f", 0, 0.3141, 0.603], ["O", "4c", 0, 0.5666, 0.25], ["O", "4c", 0, 0.809, 0.25], ["O", "8f", 0, 0.27, 0.0896], ["Br", "4a", 0, 0, 0]], "relaxed_in": "r²SCAN", "starting_structure": "a calculated one from the Materials Project"}, "ground_state": {"method": "r²SCAN", "program": "our DFT code", "energy_above_hull_meV_per_atom": 0, "magnetic_order": "none"}, "notes_on_the_results": {"notes": ["Aligned by the mean electrostatic potential, HSE06's valence-band top lies 0.73 eV below r²SCAN's, and its conduction-band bottom 0.09 eV above r²SCAN's, whose gap is 4.95 eV with the supercell's settings. Unless it is said below, a deep level stays put while those edges move, so its depth changes by that edge's shift.", "The level (+1/0) isn't settled, since if the localised hole comes out too deep, it comes out too near the valence band. The crossing (+1/−1) doesn't depend on that, and lies 2.23 eV above the valence-band top. At the level (0/−1) the hole is localised on and around one O (one with 3 Y neighbours). Its energy is taken from the orbital that it empties, in the distorted cell with that orbital filled, since r²SCAN would spread it out, and moves with the valence-band top from r²SCAN to HSE06.", "At a charge of −1, it has 5 O at 2.79 to 3.08 Å, 6 Y at 2.97 to 3.02 Å and 2 Br at 3.37 Å, and 2 O atoms have moved 0.8 Å away from it. At a charge of +1, it has 2 O at 2.07 Å. At a charge of 0 the defect has the localised hole. 41% of its orbital is on one O, with 30% on one Br and 22% on another O, up to 5.1 Å away. The first O's 3 bonds to Y, of 2.23 to 2.28 Å, lengthen by 0.05 Å. The O moves 0.19 Å relative to those neighbours. Of the atoms that hold it, two O close from 5.58 to 5.08 Å.", "From its element at 0 K, whatever else that would form, it costs 1.08 eV less.", "At a charge of 0 the defect can capture an electron from the conduction-band bottom, which frees 3.37 eV. The atoms then move, by 3.4 amu^½ Å in mass-weighted distance, and give 1.20 eV to phonons, so the emission peaks at 2.18 eV. Of that relaxation, 0.33 eV is the correction for the cell's size, mostly for the ions' polarisation beyond it. The motion and its forces are only those within the cell. By the forces that set off that motion, the phonons' mean energy is 44 meV, and so the Huang–Rhys factor is 27. That makes the band 0.54 eV wide at half its height in the cold, and 0.65 eV at 300 K. The two states' parabolas cross 0.99 eV up, which is the classical barrier to capture without light. Any error in HSE06's gap passes into these energies. Stiff modes rule the phonons' mean energy, so the Huang–Rhys factor is a lower bound. In our tests in GaN, this method's emission peaks were 0.15 to 0.9 eV too low.", "By this method a hole also traps itself in the perfect crystal, by 0.57 eV, so no more than the rest of its depth binds it to the defect.", "These numbers aren't settled, and are only for information. Counted from the valence-band top, the runs put the level (+1/0) at 2.05 eV.", "Br₂ and O₂ are taken as no richer than at 1000 K and 1 bar, and all else is at 0 K. With the Fermi level less than 0.73 eV below the conduction-band bottom its energy is below zero, so it would form until it had pushed the Fermi level back.", "The charge 0 is stable by only 0.18 eV, which is within this method's error, so it may not be stable at all. Only its likeliest places were calculated, so a lower one may have been missed. Only the nearest neighbours are listed, so longer bonds may be left out. HSE06 often makes so wide a gap too narrow, by a few tenths of an eV or, in the widest, by over 2 eV, so levels may lie further from one edge or both than is given, and one just inside the true gap may be missed. The edges' error also passes into the formation energies of charged states, and of those with a shallow or localised carrier."]}, "run_times": {"this_property": ["Our DFT code, r²SCAN single point (16 atoms, 40 k-points): 7 s on 4 vCPUs (Intel Xeon 6975P-C).", "Our DFT code, HSE06 single point with band energies (16 atoms, 24 k-points, bands at 1 k-point): 62 s on 16 vCPUs (AMD EPYC).", "Our DFT code, r²SCAN single point with band energies (16 atoms, 96 k-points, bands at 4 k-points): 12 s on 4 vCPUs (AMD EPYC).", "Our DFT code, r²SCAN DFPT Γ-point phonons, permittivity and Born charges with their ground state (16 atoms, 40 k-points, further k-points of its own for the field's response): 46 s on 16 vCPUs (AMD EPYC).", "pydefect, finite-size charge corrections, 20 runs: 2 to 4 s each on 4 vCPUs (AMD EPYC), summing to 62 s.", "Its runs, timed or not, include those on the perfect crystal, and any on an element, but not those behind its hull of competing phases."]}}